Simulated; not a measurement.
{"formula": "Na4Sc3RuO8", "space_group": "R-3m", "property": "band gap", "method": {"name": "HSE06, without phonons or spin–orbit coupling", "program": "dft", "known_error": "In our one test on a magnet of a 4d or 5d metal HSE06's gap was about 2 eV wider than the measured one, and in 44 magnetic insulators of 3d metals it missed by 0.7 eV on average."}, "notes": ["An atomic sphere holds only a third to three quarters of a 4d or 5d ion's spin.", "The remaining notes are on the crystal's structure and ground state.", "r²SCAN can choose the wrong magnetic order, or give one to a crystal that really has none."], "caution": "Some of these results are doubtful; see the notes after them.", "values": {"band_gap_eV": 2.12, "gap_type": null, "least_direct_gap_eV": null, "sizes_of_the_largest_moments_within_atomic_spheres_μB": {"Ru": 0.69}}, "structure": {"cell": {"a": 6.239, "c": 16.195}, "sites": [["Na", "3a", 0, 0, 0], ["Na", "9e", 0.5, 0, 0], ["Sc", "9d", 0.5, 0, 0.5], ["Ru", "3b", 0, 0, 0.5], ["O", "6c", 0, 0, 0.2345], ["O", "18h", 0.1664, 0.8336, 0.5698]], "relaxed_in": "r²SCAN", "starting_structure": "a calculated one from the Alexandria database"}, "ground_state": {"method": "r²SCAN", "program": "dft", "energy_above_hull_meV_per_atom": 27, "band_gap_eV": 0.54, "magnetic_order": "antiferromagnetic"}, "notes_on_the_results": {"notes": ["Whether the gap is direct is left open, since the calculated cell, of 32 atoms, is nearly 8 copies of a smaller one, whose bands it folds together.", "HSE06 can hold up moments and open a false gap in a compound of a 4d or 5d metal that is really a metal, as many ruthenates and molybdates are.", "The remaining notes are on the crystal's structure and ground state.", "The ground state leaves out spin–orbit coupling, which is strong on Ru, and can change or remove the moments, and with them the order and any gap."]}, "run_times": {"this_property": ["HSE06 single point with band energies (32 atoms, 24 k-points, bands at 5 k-points, spin-polarised): 3.8 min on 16 vCPUs (Intel Xeon)."]}}